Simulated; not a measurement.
{"formula": "NaLiSnSe2", "space_group": "C2/m", "property": "Bader charges", "method": {"name": "r²SCAN+rVV10, with Bader's analysis of the density", "program": "our DFT code", "known_error": "In our tests on over 100 crystals, our DFT code's and VASP's mean charges of an element differed by 0.01 e in the median, and by about 0.3 e at most, in perchlorates, where our DFT code's match a calculation with all the electrons."}, "notes": ["Sites are numbered by element in the order of the structure's list, and are given only where an element's atoms differ by 0.05 e or more.", "A Bader charge is not an oxidation state: in a salt it's usually smaller, and in an alloy it also counts how the atoms share the space.", "Our own script averages the atoms' charges, and gives any maximum of the density on a bond between two like atoms of a non-metal or metalloid to those atoms.", "The values leave out spin–orbit coupling.", "The remaining notes are on the crystal's structure and ground state.", "The gap in r²SCAN+rVV10 is typically 20 to 30% too narrow, by our tests."], "values": {"mean_charges_e": {"Na": 0.86, "Li": 0.86, "Sn": 0.8, "Se": -1.26}, "charges_of_unlike_sites_e": {"Se1": -1.16, "Se2": -1.37}, "mean_basin_volumes_Å3": {"Na": 10.7, "Li": 3.4, "Sn": 31.6, "Se": 40.9}}, "structure": {"cell": {"a": 15.274, "b": 4.082, "c": 8.294, "beta": 99.34}, "sites": [["Na", "4i", 0.18, 0, 0.2837], ["Li", "4i", 0.198, 0, 0.9181], ["Sn", "4i", 0.4492, 0, 0.2881], ["Se", "4i", 0.154, 0, 0.6162], ["Se", "4i", 0.3665, 0, 0.9755]], "relaxed_in": "r²SCAN+rVV10", "starting_structure": "a calculated one from the Alexandria database"}, "ground_state": {"method": "r²SCAN+rVV10", "program": "our DFT code", "energy_above_hull_meV_per_atom": 67, "magnetic_order": "none"}, "run_times": {"this_property": ["Our DFT code, r²SCAN+rVV10 single point with Bader charges (10 atoms, 162 k-points): 16 s on 16 vCPUs (Intel Xeon)."]}}